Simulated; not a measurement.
{"formula": "Ba2Ag4SnGe3", "space_group": "P-4m2", "property": "Bader charges", "method": {"name": "r²SCAN, with Bader's analysis of the density", "program": "our DFT code", "known_error": "In our tests on over 100 crystals, our DFT code's and VASP's mean charges of an element differed by 0.01 e in the median, and by about 0.3 e at most, in perchlorates, where our DFT code's match a calculation with all the electrons."}, "notes": ["Sites are numbered by element in the order of the structure's list, and are given only where an element's atoms differ by 0.05 e or more.", "A Bader charge is not an oxidation state: in a salt it's usually smaller, and in an alloy it also counts how the atoms share the space.", "Our own script averages the atoms' charges, and gives any maximum of the density on a bond between two like atoms of a non-metal or metalloid to those atoms.", "Electrons between the atoms, as in an electride, count as an atom's unless the density has a maximum there.", "The values leave out spin–orbit coupling."], "values": {"mean_charges_e": {"Ba": 1.28, "Ag": -0.37, "Sn": 0.02, "Ge": -0.36}, "charges_of_unlike_sites_e": {"Ag1": -0.28, "Ag2": -0.28, "Ag3": -0.47, "Ge1": -0.31, "Ge2": -0.39}, "mean_basin_volumes_Å3": {"Ba": 26.5, "Ag": 22.6, "Sn": 26.1, "Ge": 23.5}}, "structure": {"cell": {"a": 4.632, "c": 11.185}, "sites": [["Ba", "2g", 0, 0.5, 0.2405], ["Ag", "1a", 0, 0, 0], ["Ag", "1b", 0.5, 0.5, 0], ["Ag", "2g", 0, 0.5, 0.6402], ["Sn", "1c", 0.5, 0.5, 0.5], ["Ge", "1d", 0, 0, 0.5], ["Ge", "2g", 0, 0.5, 0.8773]], "relaxed_in": "r²SCAN", "starting_structure": "a calculated one from the Alexandria database"}, "ground_state": {"method": "r²SCAN", "program": "our DFT code", "energy_above_hull_meV_per_atom": 80, "magnetic_order": "none"}, "run_times": {"this_property": ["Our DFT code, r²SCAN single point with Bader charges (10 atoms, 384 k-points): 50 s on 4 vCPUs (Intel Xeon)."]}}